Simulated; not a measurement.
{"formula": "BaCoN3", "space_group": "C2/m", "property": "magnetic ground state among collinear orders", "method": {"name": "r²SCAN", "program": "dft", "known_error": "On insulators without a U in our tests, it told rightly whether a magnet has a net moment or is an antiferromagnet in 124 of 135, missed measured ordered moments by 0.4 μB on average, and gave an order to 9 of 22 that really have none. Its competing phases and elements may have used one too. Put on one zero, their energies agreed within 0.13 meV per atom in nine of ten, but about one magnetic run in fifty ended in another state."}, "notes": ["The moments are spins alone, and a site's is that within a sphere whose radius is about 0.4 of its atom's shortest bond.", "A label such as N1 counts that element's sites, in the structure's order."], "caution": "Some of these results are doubtful; see the notes after them.", "values": {"magnetic_order": "antiferromagnetic", "kind_of_order_is_decided_in_this_method": true, "net_moment_μB_per_formula_unit": 0.0, "site_moments_μB": {"Co": [1.03, -1.03], "N1": [0.07, -0.07]}, "list_of_orders": [{"order": "the ground state's order (spins opposed in all of the Co–Co pairs at 2.17 Å, all at 4.35 Å, all at 5.71 Å and half at 6.14 Å)", "energy_meV_per_magnetic_atom": -93}, {"order": "spins opposed in all of the Co–Co pairs at 2.17 Å, none at 4.35 Å, all at 5.71 Å and none at 6.14 Å", "energy_meV_per_magnetic_atom": -93}, {"order": "spins opposed in all of the Co–Co pairs at 2.17 Å, none at 4.35 Å, all at 5.71 Å and all at 6.14 Å", "energy_meV_per_magnetic_atom": -92}, {"order": "spins opposed in all of the Co–Co pairs at 2.17 Å, all at 4.35 Å, none at 5.71 Å and half at 6.14 Å", "energy_meV_per_magnetic_atom": -91}, {"order": "no moments", "energy_meV_per_magnetic_atom": 0}]}, "structure": {"cell": {"a": 11.486, "b": 4.349, "c": 7.682, "beta": 100.87}, "sites": [["Ba", "4i", 0.1762, 0, 0.2788], ["Co", "4i", 0.4651, 0, 0.3585], ["N", "4i", 0.3541, 0, 0.993], ["N", "4i", 0.3803, 0, 0.533], ["N", "4i", 0.4032, 0, 0.1402]], "relaxed_in": "r²SCAN", "starting_structure": "a calculated one from the Open Quantum Materials Database"}, "ground_state": {"method": "r²SCAN", "program": "dft", "energy_above_hull_meV_per_atom": 0}, "notes_on_the_results": {"notes": ["By their coarse meshes of k-points, the list's energies can be several meV off.", "Spins are opposed in all of the Co–Co pairs at 2.17 Å.", "This is the lowest state found from 28 collinear starts. The list's distances and energies, per Co, are from rougher runs with fewer k-points, on one structure close to the final one. With the two compared states relaxed and with the full k-points, this state lies 71 meV per Co below the state without moments. The list leaves out further states, from −90 up. In the list, the state at 0 is a metal.", "Without a U, the gap in r²SCAN of a compound with moments on an open d shell can be several times too narrow."]}}